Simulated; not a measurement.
{"formula": "La3Ni2Sn2", "space_group": "Immm", "property": "Bader charges", "method": {"name": "r²SCAN, with Bader's analysis of the density", "program": "our DFT code", "known_error": "In our tests on over 100 crystals, our DFT code's and VASP's mean charges of an element differed by 0.01 e in the median, and by about 0.3 e at most, in perchlorates, where our DFT code's match a calculation with all the electrons."}, "notes": ["Sites are numbered by element in the order of the structure's list, and are given only where an element's atoms differ by 0.05 e or more.", "A Bader charge is not an oxidation state: in a salt it's usually smaller, and in an alloy it also counts how the atoms share the space.", "Our own script averages the atoms' charges, and gives any maximum of the density on a bond between two like atoms of a non-metal or metalloid to those atoms.", "Electrons between the atoms, as in an electride, count as an atom's unless the density has a maximum there.", "The values leave out spin–orbit coupling."], "values": {"mean_charges_e": {"La": 1.38, "Ni": -0.8, "Sn": -1.27}, "charges_of_unlike_sites_e": {"La1": 1.46, "La2": 1.34}, "mean_basin_volumes_Å3": {"La": 25.3, "Ni": 20.6, "Sn": 35.5}}, "structure": {"cell": {"a": 4.517, "b": 4.571, "c": 18.201}, "sites": [["La", "2a", 0, 0, 0], ["La", "4j", 0.5, 0, 0.3284], ["Ni", "4i", 0, 0, 0.4355], ["Sn", "4j", 0.5, 0, 0.138]], "relaxed_in": "r²SCAN", "starting_structure": "a calculated one from the Alexandria database"}, "ground_state": {"method": "r²SCAN", "program": "our DFT code", "energy_above_hull_meV_per_atom": 91, "magnetic_order": "none"}, "run_times": {"this_property": ["Our DFT code, r²SCAN single point with Bader charges (7 atoms, 512 k-points): 44 s on 4 vCPUs (AMD EPYC)."]}}